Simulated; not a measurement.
{"formula": "La2Cu4AgSn3", "space_group": "P-4m2", "property": "orbital make-up of the electronic states", "method": {"name": "r²SCAN, with Löwdin's projections of the states", "program": "our DFT code", "known_error": "In our tests on 61 crystals, our DFT code and VASP agreed within 0.05 eV on a centre and 1 point on a share nine times in ten, but another choice of orbitals often changes a share by 10 to 60% of itself, and typically moves a centre by 0.1 eV, or by 0.3 for an early metal's d and 0.7 for a metal's p."}, "notes": ["Our DFT code projects the states on free atoms' orbitals, made orthogonal by Löwdin's method, and our own script averages over energy, so counts and shares are approximate.", "A shell's centre is the mean energy of the middle 80% of its filled states, over all its element's atoms, and its marks are the means around their 10% and 90% points. Its count includes its share of the bonds, so a formally empty shell has one too.", "Energies are from the Fermi level, and states are counted down to −12 eV, or −17 for La 5d, Sn 5s and Sn 5p. A shell may have gaps between its marks, so its centre is a mean and needn't be a level. Weight in a distant band can pull a mark far out, and the centre too.", "Densities of states are of both spins, and are converged to about 5%, except beside narrow peaks and in dips. Those at the Fermi level are averaged over about 0.1 eV, so beside a steep edge they take in its tail.", "The rest of the states lies in shells that aren't named, such as most elements' outer s, or in no orbital, as between the atoms. Most metals' empty p shells aren't projected on, so their neighbours' counts and shares take in part of that weight.", "The d shell of La is wide enough to take in part of the neighbours' states, so its weight in the filled states and at the Fermi level can be too high.", "The f shell of La is empty in the free atom, so its count is mixed in from other states, and its weight in the filled states and at the Fermi level depends much on the projection.", "These states are calculated without spin–orbit coupling, which would split Sn 5p."], "values": {"filled_shells": {"La 5d": {"electrons_per_atom": 2.2, "centre_eV": -2.27, "lower_mark_eV": -6.7, "upper_mark_eV": -0.3}, "La 4f": {"electrons_per_atom": 0.2, "centre_eV": -1.68, "lower_mark_eV": -4.7, "upper_mark_eV": -0.2}, "Cu 3d": {"electrons_per_atom": 9.7, "centre_eV": -3.18, "lower_mark_eV": -4.0, "upper_mark_eV": -2.4}, "Ag 4d": {"electrons_per_atom": 9.8, "centre_eV": -5.17, "lower_mark_eV": -5.6, "upper_mark_eV": -3.4}, "Sn 5s": {"electrons_per_atom": 1.4, "centre_eV": -7.72, "lower_mark_eV": -9.0, "upper_mark_eV": -2.9}, "Sn 5p": {"electrons_per_atom": 3.2, "centre_eV": -2.66, "lower_mark_eV": -5.1, "upper_mark_eV": -0.7}}, "states_at_the_fermi_level_per_eV_per_atom": 0.37, "mean_states_per_eV_per_atom_in_ranges_from_the_fermi_level": {"−1.5 to 0 eV": 0.51, "−0.3 to 0 eV": 0.35, "0 to 0.3 eV": 0.47, "0 to 1.5 eV": 0.36}, "shares_at_the_fermi_level_percent": {"La 5d": 37, "Sn 5p": 29, "Cu 3d": 10, "La 4f": 5, "Sn 5s": 2, "Ag 4d": 1, "the rest": 16}, "states_at_the_fermi_level_per_eV_per_atom_of_its_element": {"La 5d": 0.68, "La 4f": 0.091, "Cu 3d": 0.093, "Ag 4d": 0.042, "Sn 5s": 0.023, "Sn 5p": 0.36}}, "structure": {"cell": {"a": 4.499, "c": 10.364}, "sites": [["La", "2g", 0, 0.5, 0.241], ["Cu", "1a", 0, 0, 0], ["Cu", "1b", 0.5, 0.5, 0], ["Cu", "2g", 0, 0.5, 0.6255], ["Ag", "1c", 0.5, 0.5, 0.5], ["Sn", "1d", 0, 0, 0.5], ["Sn", "2g", 0, 0.5, 0.87]], "relaxed_in": "r²SCAN", "starting_structure": "a calculated one from the Alexandria database"}, "ground_state": {"method": "r²SCAN", "program": "our DFT code", "energy_above_hull_meV_per_atom": 25, "magnetic_order": "none"}, "notes_on_the_results": {"notes": ["Within 1.5 eV of the Fermi level the density of states, per eV and atom and averaged over about 0.1 eV, is highest (0.69) at −0.95 eV. Within 1.5 eV of the Fermi level it is lowest (0.23) at +1.05 eV."]}, "run_times": {"this_property": ["Our DFT code, r²SCAN single point with density of states (10 atoms, 256 k-points, 1,575-point k-mesh for the density of states): 43 s on 16 vCPUs (AMD EPYC)."]}}